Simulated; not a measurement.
{"formula": "Y6NiBi2", "space_group": "P-62m", "property": "plasma frequency and Fermi velocity", "method": {"name": "r²SCAN+rVV10", "program": "The DFT code and BoltzTraP2 26.3.1", "known_error": "In our tests on 28 metals, its plasma frequencies missed the measured ones by 13% in the median and were mostly too high, most of all in the magnets Fe and FeSn, at 1.7 and 2.6 times the measured."}, "notes": ["BoltzTraP2 interpolated the bands from 90 irreducible k-points. The sums over the Fermi surface are at 300 K, without spin–orbit coupling. The plasma frequency is Drude's, unscreened. All electrons are taken to have one mean free path λ, which isn't calculated. Correlations that make electrons heavier are left out.", "These are the figures of the magnetic order that is given, and can change much with that order.", "The remaining notes are on the crystal's structure and ground state.", "r²SCAN+rVV10 can give a metal moments that are too large, or that the real one lacks, and can choose the wrong order."], "structure": {"cell": {"a": 8.383, "c": 4.092}, "sites": [["Y", "3f", 0.4022, 0, 0], ["Y", "3g", 0.7651, 0, 0.5], ["Ni", "1a", 0, 0, 0], ["Bi", "2d", "1/3", "2/3", 0.5]], "relaxed_in": "r²SCAN+rVV10", "starting_structure": "a calculated one from the Open Quantum Materials Database"}, "values": {"plasma_frequency_eV": 2.22, "rms_fermi_velocity_1e5_m_per_s": 3.05, "resistivity_times_mean_free_path_1e-16_ohm_m2": 33.0, "lowest_plasma_frequency_eV": 1.41, "highest_plasma_frequency_eV": 3.28, "resistivity_times_mean_free_path_along_best_axis_1e-16_ohm_m2": 15.9, "resistivity_times_mean_free_path_along_worst_axis_1e-16_ohm_m2": 71.6, "spin_polarisation_of_current_percent": 65}, "ground_state": {"method": "r²SCAN+rVV10", "program": "dft", "energy_above_hull_meV_per_atom": 4, "magnetic_order": "ferromagnetic"}, "notes_on_the_results": {"notes": ["The plasma frequency is 1.41 eV in the ab plane and 3.28 along c, with a root mean square of 2.22.", "The resistivity times λ is 71.6 × 10⁻¹⁶ Ω m² in the ab plane and 15.9 along c, with a harmonic mean of 33.0.", "The mean plasma frequency is 2.02 eV for the majority spin and 0.92 eV for the minority spin, which add in squares. In these sums the two spins have 0.35 and 0.21 states per eV and atom, with root-mean-square velocities of 3.50 and 2.08 × 10⁵ m/s. With one relaxation time, the current's spin polarisation is 65%, in favour of the majority spin."]}, "run_times": {"this_property": ["r²SCAN+rVV10 single point with band energies, 3 runs (9 atoms, 432 k-points, spin-polarised): from 26 s (bands at 42 k-points) to 39 s (bands at 320 k-points) on 16 vCPUs (AMD EPYC), summing to 95 s.", "BoltzTraP2, band interpolation and Boltzmann transport, 2 runs (9 atoms): 6 s (14 bands, 42 irreducible k-points) and 6 s (15 bands, 90 irreducible k-points) on 4 vCPUs (AMD EPYC).", "Together these used 26 vCPU-minutes."]}}